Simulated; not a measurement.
{"formula": "Mg7TiH16", "space_group": "Fm-3m", "property": "magnetic moments under pressure", "method": {"name": "r²SCAN, from cells of slightly less and more volume with the shape and atoms relaxed, at 0 K", "program": "dft", "known_error": "In our tests of r²SCAN on three strongly magnetic metals, the net moment's fall with pressure was within 12% of the measured one in two of them, but three times too small in YFe₂, and in 29 crystals whose d ln m/d ln V was 1 or more, another meta-GGA found no magnetic order in half, and typically differed by a factor of two in the rest."}, "notes": ["The remaining notes are on the crystal's structure and ground state.", "r²SCAN can give a metal moments that are too large, or that the real one lacks, and can choose the wrong order."], "values": {"log_moment_slope_with_log_volume": 0.22, "hydrostatic_bulk_modulus_GPa": 69.2}, "structure": {"cell": {"a": 9.353}, "sites": [["Mg", "4a", 0, 0, 0], ["Mg", "24d", 0, 0.25, 0.25], ["Ti", "4b", 0.5, 0.5, 0.5], ["H", "32f", 0.1267, 0.1267, 0.1267], ["H", "32f", 0.3793, 0.3793, 0.3793]], "relaxed_in": "r²SCAN", "starting_structure": "a calculated one from the Materials Project"}, "ground_state": {"method": "r²SCAN", "program": "dft", "energy_above_hull_meV_per_atom": 82, "magnetic_order": "antiferromagnetic"}, "notes_on_the_results": {"notes": ["With 2% less and more volume (steps of 0.02 in ln V), and the shape and atoms relaxed, in the same magnetic order, the pressure changes by +1.43 and −1.34 GPa, which is a bulk modulus of 69.2 GPa.", "The integral of the spin density's size, which is 0.08 μB per atom, changes by −0.49% when squeezed and by +0.37% when stretched, so d ln m/d ln V is 0.22."]}, "run_times": {"this_property": ["r²SCAN relaxation in a fixed cell, 5 runs (48 atoms, 216 k-points, spin-polarised): from 26 s (1 step) to 39 s (3 steps) on 16 vCPUs (AMD EPYC), summing to 2.7 min."]}}